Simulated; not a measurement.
{"formula": "ScFe3Si2", "space_group": "P6/mmm", "property": "magnetic ground state among collinear orders", "method": {"name": "r²SCAN", "program": "dft", "known_error": "On metals of V to Ni other than oxides and halides in our tests, it told rightly whether a magnet has a net moment or is an antiferromagnet in 82 of 96, made strong magnets' net moments 14% too large on average, and gave moments to 13 of 22 that have no magnetic order. Its competing phases and elements may have used one too. Put on one zero, their energies agreed within 0.13 meV per atom in nine of ten, but about one magnetic run in fifty ended in another state."}, "notes": ["The moments are spins alone, and a site's is that within a sphere whose radius is about 0.4 of its atom's shortest bond.", "r²SCAN puts the magnetic metals Cr, Fe and Co too low in energy beside many of their compounds, so one that has been made can seem unstable, most of all where that element is among its competing phases.", "Plain r²SCAN's moments in the antiferromagnetic metals that we tested were about right where the measured ones are large, but 1 to 2 μB too high where those are about 2 μB or less. Plain r²SCAN also gives moments, small or large, to many metals that have no magnetic order."], "caution": "Some of these results are doubtful; see the notes after them.", "values": {"magnetic_order": "antiferromagnetic", "kind_of_order_is_decided_in_this_method": true, "net_moment_μB_per_formula_unit": 0.0, "site_moments_μB": {"Fe": [2.21, -2.21]}, "list_of_orders": [{"order": "the ground state's order (spins opposed in none of the Fe–Fe pairs at 2.47 Å, all at 3.79 Å and none at 4.27 Å)", "energy_meV_per_magnetic_atom": -81}, {"order": "parallel spins", "energy_meV_per_magnetic_atom": 0}, {"order": "spins opposed in 1/3 of the Fe–Fe pairs at 2.47 Å, all at 3.79 Å and 2/3 at 4.27 Å", "energy_meV_per_magnetic_atom": 75}, {"order": "spins opposed in 1/3 of the Fe–Fe pairs at 2.47 Å, none at 3.79 Å and 2/3 at 4.27 Å", "energy_meV_per_magnetic_atom": 133}]}, "structure": {"cell": {"a": 4.954, "c": 3.79}, "sites": [["Sc", "1a", 0, 0, 0], ["Fe", "3g", 0.5, 0, 0.5], ["Si", "2c", "1/3", "2/3", 0]], "relaxed_in": "r²SCAN", "starting_structure": "a calculated one from the Alexandria database"}, "ground_state": {"method": "r²SCAN", "program": "dft", "energy_above_hull_meV_per_atom": 5}, "notes_on_the_results": {"notes": ["By their coarse meshes of k-points, the list's energies can be several meV off.", "Spins are parallel out to 2.48 Å, and opposed in all of the Fe–Fe pairs at 3.79 Å and in none at 4.29 Å. The spins form alternating (001) layers, 3.8 Å apart.", "This is the lowest state found from 15 collinear starts. The list's distances and energies, per Fe, are from rougher runs with fewer k-points, on the structure relaxed from parallel spins. With the two compared states relaxed and with the full k-points, this state lies 81 meV per Fe below parallel spins. The list leaves out further states, from +200 up."]}}